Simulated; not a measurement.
{"formula": "BiCuIrO5", "space_group": "P-1", "property": "Mössbauer parameters", "of": {"nucleus": "193Ir"}, "method": {"name": "r²SCAN", "program": "dft", "known_error": "These runs use the DFT code's usual PAW data, as the ground state did."}, "notes": ["The hyperfine field rests on the calculated magnetic order, leaves out its orbital and dipolar parts, which can be as large, and isn't given as a value. It has hardly been tested at this nucleus, and may be several times off.", "Spin–orbit coupling is left out, which can move the gradients at and beside Bi and Ir. In our tests it moved some heavy elements' by next to nothing, and Bi's in Bi₂Se₃ by over half.", "The gradients are those of the magnetic state, whose order, uneven filling of the orbitals or slight distortion can give a site a gradient or an asymmetry that the structure's symmetry forbids.", "The gradient at Ir depends on how its open d shell is filled, which spin–orbit coupling, left out here, can change. In our tests on four salts of Fe with nearly degenerate d orbitals, the splittings were mostly 1.6 to 3 times too large.", "Where the asymmetry is near 1, the signs and Vzz's axis say little.", "The remaining notes are on the crystal's structure and ground state.", "The magnetic orders were compared without spin–orbit coupling, which is strong on Ir, and can change which is lowest.", "r²SCAN+U can choose the wrong magnetic order, or give one to a crystal that really has none.", "With a U, an order of the d orbitals can distort a crystal far more than it really does."], "caution": "The crystal's structure or ground state is in some doubt; see the notes after the results.", "values": {"sites": {"Ir1": {"isomer_shift_mm_per_s": 0.21, "quadrupole_splitting_mm_per_s": -0.87, "Vzz_1e21_V_per_m2": -5.61, "asymmetry": 0.11, "Vzz_axis": "at 38° to its shortest bond (to O)", "contact_hyperfine_field_T": null}, "Ir2": {"isomer_shift_mm_per_s": -0.77, "quadrupole_splitting_mm_per_s": 1.61, "Vzz_1e21_V_per_m2": 9.07, "asymmetry": 0.99, "contact_hyperfine_field_T": null}}, "mean_isomer_shift_mm_per_s": -0.28}, "structure": {"cell": {"a": 6.04, "b": 6.136, "c": 6.279, "alpha": 102.08, "beta": 117.78, "gamma": 100}, "sites": [["Bi", "2i", 0.1589, 0.4846, 0.8206], ["Cu", "2i", 0.3465, 0.9995, 0.6356], ["Ir", "1a", 0, 0, 0], ["Ir", "1h", 0.5, 0.5, 0.5], ["O", "2i", 0.0275, 0.9156, 0.2943], ["O", "2i", 0.177, 0.3356, 0.172], ["O", "2i", 0.2617, 0.6617, 0.5609], ["O", "2i", 0.3086, 0.9222, 0.0538], ["O", "2i", 0.4202, 0.3336, 0.7086]], "relaxed_in": "r²SCAN+U (U = 3 eV on Cu)", "starting_structure": "a calculated one from the Alexandria database"}, "ground_state": {"method": "r²SCAN+U", "program": "dft", "energy_above_hull_meV_per_atom": 20, "magnetic_order": "antiferromagnetic", "kind_of_order_is_decided_in_this_method": false}, "notes_on_the_results": {"notes": ["The parameters are for atoms at rest. Velocities are for the γ ray of 73 keV. They are calculated without the U, on the structure and in the magnetic order that r²SCAN+U gave. The splitting has the sign of eQVzz, for the ground level's tabulated quadrupole moment Q of +751 mb (Stone, IAEA, INDC(NDS)-0833, 2021). A site's number counts its element's sites in the structure's order.", "At Ir1 the calculation gives a contact hyperfine field of size 37.5 T.", "At Ir2 the asymmetry is so near 1 that the quadrupole splitting and Vzz have no sign.", "At Ir2 the calculation gives a contact hyperfine field of size 1.2 T.", "By Löwdin's projections in the DFT code, Ir1's d orbitals hold 6.75 electrons, and dxy + dx²−y² − (dxz + dyz)/2 − dz² is +0.04, with z along the axis of Vzz; Ir2's d orbitals hold 7.02 electrons, and dxy + dx²−y² − (dxz + dyz)/2 − dz² is +0.14, with z along the axis of Vzz. These counts move charge from anions to cations, so they compare only between sites with like neighbours, and to about 0.03 electron. A positive imbalance makes Vzz more positive, but uneven p orbitals, which aren't counted, often outweigh it.", "The isomer shift is against Ir metal, from the density at the nucleus by a straight line that is fitted to the measured shifts of 7 sites. So few sites make the known error itself unsure, and five of them are complex ions, which we calculated in salts of our own choice.", "The remaining notes are on the crystal's structure and ground state.", "The crystal's relaxation began in space group C2/c with 16 atoms in the primitive cell, and didn't keep that symmetry.", "The electrons with a U may settle in several states, and this is the lowest that a search found in this cell.", "The crystal comes out as a metal with its U, which suits insulators: a U favours moments, and an order of charges or orbitals that would open a gap can be missed."]}, "run_times": {"this_property": ["r²SCAN single point with electric field gradients (32 atoms, 288 k-points, spin-polarised): 99 s on 16 vCPUs (Intel Xeon).", "r²SCAN single point with electric field gradients on a coarser k-mesh as a check (32 atoms, 140 k-points, spin-polarised): 2.2 min on 16 vCPUs (Intel Xeon).", "r²SCAN single point, 3 runs (32 atoms, spin-polarised): from 39 s (32 k-points) to 4.9 min (252 k-points) on 16 vCPUs (AMD EPYC), summing to 10 min.", "Together these used 3.7 vCPU-hours."]}}